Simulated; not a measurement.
{"series": "Sharp joins with NiAl(110)", "what_changes": "the other conductor, and with it the match of the lattices", "about": "These values are gathered from the members' own records, and the series may have further members that aren't given here. A pair of members is compared in the methods that have both. The methods disagree on it if two put it in opposite orders, each by more than any stated margin, and it's otherwise too close to tell if one is within that margin. Signs are counted likewise. A percentage is null where the mean size is within the margin. Agreement between methods doesn't show that they're right.", "quantities": [{"quantity": "the specific resistance at 300 K, in fΩ m²"}, {"quantity": "the work of adhesion (the least, where several interfaces were parted), in J/m²", "methods_and_checks": ["Plane-wave DFT, at 0 K, with the other methods as single points. Works of adhesion missed our lab check, on 12 similar pairs, nearly all with Cu. Clean cells at 0 K differed from the measurements, most of which were made hot, by 99% of their size on average (10 too high)."], "members": [{"member": "Cu(111)", "note": "20:9 cells of Cu:NiAl, with their closest rows 14° apart and strains of up to 2.0%.", "r²SCAN": 2.78, "PBEsol": 2.93, "RPBE": 2.12}, {"member": "Al(111)", "note": "10:6 cells of Al:NiAl, with their closest rows 19° apart and strains of up to 0.7%.", "r²SCAN": 2.24, "PBEsol": 2.34, "RPBE": 1.81}, {"member": "Al-terminated CuAl2(110)", "note": "7:4 cells of NiAl:CuAl2, with their closest rows 0° apart and strains of up to 2.6%.", "r²SCAN": 2.36, "PBEsol": 2.51, "RPBE": 1.85}, {"member": "Al3Sc(111)", "note": "10:4 cells of NiAl:Al3Sc, with their closest rows 6° apart and strains of up to 0.6%.", "r²SCAN": 2.4, "PBEsol": 2.53, "RPBE": 1.96}, {"member": "C54 TiSi2(001)", "note": "8:5 cells of NiAl:TiSi2, with their closest rows 24° apart and strains of up to 1.9%.", "r²SCAN": 2.72, "PBEsol": 2.92, "RPBE": 2.25}, {"member": "Co(0001)"}, {"member": "CoAl(110)"}, {"member": "Ir(111)", "note": "13:7 cells of Ir:NiAl, with their closest rows 0° apart and strains of up to 1.4%.", "r²SCAN": 4.28, "PBEsol": 4.44, "RPBE": 3.54}, {"member": "IrAl(110)", "note": "2:2 cells of NiAl:IrAl, with their closest rows 0° apart and strains of up to 2.3%.", "r²SCAN": 3.82, "PBEsol": 3.91, "RPBE": 3.12}, {"member": "Mo(110)", "note": "6:4 cells of Mo:NiAl, with their closest rows 16° apart and strains of up to 2.5%.", "r²SCAN": 3.7, "PBEsol": 3.88, "RPBE": 3.1}, {"member": "MoSi2(110)", "note": "8:5 cells of NiAl:MoSi2, with their closest rows 24° apart and strains of up to 1.7%.", "r²SCAN": 3.01, "PBEsol": 3.23, "RPBE": 2.51}, {"member": "N-terminated rock-salt TaN(111)", "note": "11:8 cells of TaN:NiAl, with their closest rows of metal atoms 8° apart and strains of up to 1.8%. At the TaN's face with the upper NiAl, 7 of the outer plane's 11 Ta atoms in a repeat lie 1.8 to 2.0 Å out from their sites, beyond the outer N plane's mean height. So that face is N-terminated only as it was cut. Beneath that N plane, one level of the TaN is crossed by only 12 Ta–N bonds under 2.6 Å, for the crystal's 33. In single points by PBEsol, a form with whole crystals is lower. Its work is counted to the lower of two forms of the bare TaN, rebuilt or as cut, and so needn't be that of a quick cleavage. No cut within the TaN was tried, though one through its thinned Ta plane may well be weaker.", "r²SCAN": 1.29, "PBEsol": 0.98, "RPBE": 0.95}, {"member": "NiSi(010)", "note": "3:8 cells of NiSi:NiAl, with their closest rows 6° apart and strains of up to 2.8%.", "r²SCAN": 2.62, "PBEsol": 2.81, "RPBE": 2.05}, {"member": "Rh(111)", "note": "13:7 cells of Rh:NiAl, with their closest rows 0° apart and strains of up to 0.8%.", "r²SCAN": 4.13, "PBEsol": 4.35, "RPBE": 3.41}, {"member": "RhAl(110)", "note": "2:2 cells of NiAl:RhAl, with their closest rows 0° apart and strains of up to 2.0%.", "r²SCAN": 3.72, "PBEsol": 3.82, "RPBE": 3.03}, {"member": "Ru(0001)", "note": "13:7 cells of Ru:NiAl, with their closest rows 0° apart and strains of up to 1.1%.", "r²SCAN": 4.1, "PBEsol": 4.31, "RPBE": 3.41}, {"member": "RuAl(110)", "note": "2:2 cells of NiAl:RuAl, with their closest rows 0° apart and strains of up to 2.1%.", "r²SCAN": 4.5, "PBEsol": 4.59, "RPBE": 3.75}, {"member": "Si-terminated CoSi2(111)", "note": "8:8 cells of NiAl:CoSi2, with their closest rows 9° apart and strains of up to 2.8%.", "r²SCAN": 2.52, "PBEsol": 2.68, "RPBE": 2.0}, {"member": "Si-terminated NiSi2(111)", "note": "12:11 cells of NiAl:NiSi2, with their closest rows 6° apart and strains of up to 1.8%.", "r²SCAN": 2.05, "PBEsol": 2.23, "RPBE": 1.61}, {"member": "Ta(110)", "note": "6:4 cells of Ta:NiAl, with their closest rows 16° apart and strains of up to 0.0%.", "r²SCAN": 3.87, "PBEsol": 3.91, "RPBE": 3.24}, {"member": "Ta-terminated rock-salt TaN(111)", "note": "11:8 cells of TaN:NiAl, with their closest rows of metal atoms 8° apart and strains of up to 1.8%. These values are for the TaN's ideal Ta face. The lowest form that we found with N moved out from beneath such a face (2 N, where each plane has 11 sites) is 0.15 J/m² lower in r²SCAN (4% of that interface's work). Parting that form where it has such N takes 3.30 J/m² in r²SCAN, counted to bare TaN that keeps the moved N, and not to the ideal bare face, which mostly lies higher.", "r²SCAN": 4.06, "PBEsol": 4.19, "RPBE": 3.44}, {"member": "W(110)", "note": "6:4 cells of W:NiAl, with their closest rows 16° apart and strains of up to 2.2%.", "r²SCAN": 4.01, "PBEsol": 4.16, "RPBE": 3.4}, {"member": "WSi2(110)", "note": "8:5 cells of NiAl:WSi2, with their closest rows 24° apart and strains of up to 1.6%.", "r²SCAN": 3.11, "PBEsol": 3.32, "RPBE": 2.6}]}]}